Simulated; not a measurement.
{"step": "Mo(acac)3* → Mo(CH3C(O)CC(CH3)O)(acac)2* + H*", "covered_by": "Zn*, 25 in the cell, or 14.3 a nm²", "abbreviations": {"acac": "acetylacetonate, C5H7O2"}, "face": "Mo(110)", "about": "Part of a network of reactions for the thermal atomic layer deposition of Mo on itself. The slab was cut from the crystal at rev-vdW-DF2's lattice (a = 3.149 Å), and is 6.7 Å thick, with its lowest 50% of atoms held. In rev-vdW-DF2's tests of this slab with Cl, CO and an adatom, a finer k-mesh than the energies' moved an energy of adsorption by up to 0.03 eV (1.5%), a wider cell (where the site was the same) by 0.02 eV (0.8%), and more held layers by 0.02 eV (0.9%), where the percentages are of those energies' mean size. ", "method": "Plane-wave PAW DFT in our DFT code. rev-vdW-DF2 made the structures and vibrations, from starts that learned potentials proposed, and r²SCAN+rVV10, optB88-vdW and RPBE are single points on those structures. optB88-vdW is close kin to rev-vdW-DF2, so their agreement shows little. RPBE has no dispersion, so it binds large fragments too weakly, to the slab and to each other. A star marks what is adsorbed. Energies are electronic, with no zero-point energy unless they say so. PET-MAD ran with D3 dispersion. The slab is Mo100, with its lowest 50 atoms held, in a cell of 1.75 nm² by 32.5 Å, with a dipole correction. Its k-mesh is 2×2 shifted for structures and 3×3 for energies, which are extrapolated from a Gaussian smearing of 0.2 eV. Each energy had a search for lower electronic states. rev-vdW-DF2's also tested for a magnet, and the other methods have spin only where it found one. In a bond or a structure the slab's atoms are marked (s) and the layer's (l), and z is from the slab's highest atom under the layer alone. Atoms count as bonded within 1.22 times the sum of their covalent radii plus 0.1 Å, and hollows of different stacking aren't told apart. Wavenumbers are with the slab held still, so by the reduced mass the stretch of a bond to one of its atoms is too low, by up to about half where that atom is much the lighter. The layer is held still too, so the stretch of a heavy atom's bond to one of its light atoms can be several times too low. The layer serves as the surface. Its atoms stay near their places in the lowest arrangement found in which all touch the slab, and none of the slab's moves by over about 1.8 Å. Each energy is taken against that layer alone. Whatever the equation names is added to the whole layer. Whether such a layer would form, or last at a process's temperature, isn't tested here. Each reactant and product is at its lowest found, in a cell of its own with the whole layer. But Mo(acac)3* was sought by landing the free molecule, so a lower form may lie behind a barrier. A path may pass through such a form, and the values still count from the given one.", "the_layer_alone_in_rev-vdW-DF2": {"copies_by_their_bonds": {"Zn to 4 Mo": 25}, "contacts_of_bonding_length_between_copies": {"Zn–Zn": 50}}, "search": "The learned potential PET-MAD began 18 scans and 40 guesses with the bonds half made, and refined the lowest. DFT tried 3 of its lowest paths, and a lower one may exist. Moves between sites are taken to be faster than the step.", "known_errors": ["Against 15 barriers of small molecules on Ru, Rh, Ir and NiAl, derived from measurements (three are those of functionals that match molecular beams, one of them RPBE), the mean absolute error was 0.41 eV (46% of the mean size) in rev-vdW-DF2, 0.50 (55%) in r²SCAN+rVV10, 0.35 (39%) in optB88-vdW and 0.16 (18%) in RPBE. On average rev-vdW-DF2 put the 7 from the gas 0.56 eV (77%) too low, the 5 splittings on the surface 0.29 eV (31%) too low and the 3 recombinations 0.28 eV (22%) too high. In rev-vdW-DF2, 29 differences between them of over 0.2 eV (0.87 on average) were 58% off, and 86% had the right sign. So rev-vdW-DF2 missed our pass mark (0.2 eV and 25%, with differences under 50% off and 85% right in sign). RPBE met it. Trends between faces are barely tested. No measured case had a halogen, a precursor or a large ligand, or was on Mo or a silicide.", "In all 26 whole reactions that were checked against tabulated enthalpies (of metal halides, carbonyls and RuO₄), all four methods put the way from the gaseous precursor to the film too far uphill, by a mean 1.6 to 1.9 eV a molecule (47% to 57% of the mean size). Their spread doesn't show this error, and how it's shared among the steps is unknown.", "That check is of clean faces. Among spectators only two values were checked, water's binding among O on Ru and CO's barrier to burning among O on Rh (with 0.44 of a layer, against the measured 0.5), and the mean absolute error was 0.18 eV (20% of the mean size) in rev-vdW-DF2, 0.33 (37%) in r²SCAN+rVV10, 0.18 (21%) in optB88-vdW and 0.27 (30%) in RPBE. These are too few for a pass.", "A lower arrangement may exist. A fragment that is no step's reactant has seldom had such a start.", "Of 161 random states and tops on covered faces, a search twice as long from another seed found one lower by over 0.1 eV for 29 (18%), by 1.12 eV at most, and only a higher one for 25. It found one for 1 of the 2 that had none.", "In 14 random cases with no spin in the narrower cells, VASP's r²SCAN+rVV10 gave the saddles' heights over their two ends within 0.008 eV of this program's on average (1.0% of their mean size), and 0.04 eV at worst."], "outcome": "The top is a saddle that was converged on DFT's forces, with a negative curvature along its mode. DFT relaxations from its two sides gave the structures before and after it. Those could stop at 0.05 eV/Å, so either may be a shelf and no true minimum.", "top_above_the_reactants_eV": {"covered": {"rev-vdW-DF2": 1.73, "r²SCAN+rVV10": 2.1, "optB88-vdW": 1.74, "RPBE": 3.12, "range": "1.39 eV, 64% of their mean size (0.37 eV without RPBE)"}, "clean": {"rev-vdW-DF2": 0.64, "r²SCAN+rVV10": 0.88, "optB88-vdW": 0.65, "RPBE": 0.63}}, "top_above_the_free_molecule_eV": {"covered": {"rev-vdW-DF2": 1.09, "r²SCAN+rVV10": 1.31, "optB88-vdW": 0.85, "RPBE": 3.87, "range": "3.02 eV, 170% of their mean size (0.46 eV without RPBE)", "signs": "agree"}, "clean": {"rev-vdW-DF2": -6.19, "r²SCAN+rVV10": -6.41, "optB88-vdW": -5.86, "RPBE": -1.36}}, "rise_of_the_top_from_the_clean_face_eV": {"rev-vdW-DF2": 7.28, "r²SCAN+rVV10": 7.72, "optB88-vdW": 6.7, "RPBE": 5.23, "range": "2.49 eV, 37% of their mean size (1.02 eV without RPBE)", "signs": "agree"}, "rates": {"about": "By transition-state theory, at kT/h over the highest in free energy of the top and the two sides, with no tunnelling, diffusion or count of equivalent paths. Where two fragments meet, a constant is per site, and is to be multiplied by both coverages. The adsorbate's atoms vibrate harmonically on a rigid slab, with imaginary modes and those under 50 cm⁻¹ raised to that, which understates the entropy of what is loosely bound. They leave out the layer's own vibrations and the entropy of its arrangements. The products apart have no energy here, so no rise to them is counted.", "°C": [200, 300, 400], "forward": {"rev-vdW-DF2_zero_point_change_to_the_top_eV": -0.22, "rev-vdW-DF2_prefactor_over_the_top_at_300_°C_per_s": "1.3e+11", "log10_rate_constant_per_s": {"rev-vdW-DF2": [-5.0, -2.1, -0.1], "r²SCAN+rVV10": [-8.9, -5.4, -2.9], "optB88-vdW": [-5.2, -2.3, -0.3], "RPBE": [-19.8, -14.4, -10.6], "range": [14.8, 12.3, 10.5], "range_without_RPBE": [3.9, 3.3, 2.8]}}, "from_the_gas": {"about": "Of an ideal gas that is trapped at every collision, and then either leaves or takes this step, on 15 sites a nm².", "collisions_per_site_and_s_at_10_Pa": [4100.0, 3700.0, 3400.0], "log10_chance_per_collision": {"rev-vdW-DF2": [-18.3, -16.5, -15.2], "r²SCAN+rVV10": [-20.7, -18.5, -16.9], "optB88-vdW": [-15.8, -14.4, -13.4], "RPBE": [-47.9, -41.0, -36.1], "range": [32.1, 26.6, 22.7], "range_without_RPBE": [4.9, 4.1, 3.5]}}}, "in_rev-vdW-DF2": {"apart": {"Mo(acac)3*": "no bond to the slab"}, "along_the_path": {"before": {"eV_against_the_top_on_the_structures_mesh": -1.54, "parting_C8–H9_Å": 1.1, "bonded": "C to 1 Zn (×2); O to 1 Zn"}, "top": {"eV_against_the_top_on_the_structures_mesh": 0.0, "parting_C8–H9_Å": 1.86, "bonded": "C to 1 Zn (×2); H to 1 Zn; O to 1 Zn"}, "after": {"eV_against_the_top_on_the_structures_mesh": -0.49, "parting_C8–H9_Å": 3.57, "bonded": "C to 1 Zn (×2); H to 2 Zn; O to 1 Zn"}}, "at_the_top": {"bonds_to_the_slab_Å": {"C8–Zn(l)": [2.04], "H9–Zn(l)": [1.67], "C10–Zn(l)": [2.04], "O15–Zn(l)": [2.08]}, "own_bonds_Å": {"C2–C6": 1.49, "Mo1–O7": 1.94, "C6–O7": 1.35, "C6–C8": 1.38, "C8–C10": 1.49, "C10–C11": 1.53, "Mo1–O15": 1.99, "C10–O15": 1.49, "C16–C20": 1.5, "Mo1–O21": 2.06, "C20–O21": 1.29, "C20–C22": 1.4, "C22–C24": 1.4, "C24–C25": 1.5, "Mo1–O29": 2.06, "C24–O29": 1.29, "C30–C34": 1.5, "Mo1–O35": 2.0, "C34–O35": 1.3, "C34–C36": 1.4, "C36–C38": 1.39, "C38–C39": 1.5, "Mo1–O43": 1.93, "C38–O43": 1.31}, "bader_charge_e": -0.88, "bader_charges_e": {"Mo1": 2.3, "C2": 0.03, "C6": 0.52, "O7": -1.06, "C8": -0.25, "C10": 0.15, "C11": 0.02, "O15": -1.01, "C16": 0.0, "C20": 0.73, "O21": -1.12, "C22": -0.04, "C24": 0.74, "C25": 0.02, "O29": -1.13, "C30": 0.02, "C34": 0.67, "O35": -1.13, "C36": -0.03, "C38": 0.63, "C39": 0.03, "O43": -1.09}, "work_function_eV": {"the_layer_alone": 4.58, "with_it": 3.69}, "wavenumbers_cm-1": "739i 30 43 43 49 52 62 73 75 88 90 100 104 122 128 142 155 160 171 177 179 201 214 218 223 232 247 256 272 279 287 298 306 319 330 343 404 410 415 426 430 464 472 494 529 539 554 561 570 576 603 617 633 642 655 678 687 781 785 853 913 925 931 935 939 965 996 996 1000 1001 1004 1006 1007 1010 1014 1016 1039 1077 1125 1160 1175 1184 1263 1273 1308 1338 1339 1345 1348 1350 1355 1363 1382 1403 1408 1409 1411 1412 1417 1419 1422 1426 1434 1438 1456 1466 1497 1512 1522 2907 2918 2919 2923 2924 2953 2965 2971 2975 2977 2988 3000 3006 3015 3031 3039 3043 3051 3109 3111", "structure_Å": "Mo1 0.00 0.00 6.03; C2 3.30 2.54 5.67; H3 3.72 3.28 4.98; H4 3.93 1.63 5.63; H5 3.35 2.93 6.70; C6 1.88 2.22 5.32; O7 1.23 1.48 6.24; C8 1.23 2.57 4.15; H9 1.10 4.37 3.70; C10 -0.21 2.18 4.05; C11 -1.12 2.91 5.04; H12 -1.10 3.98 4.76; H13 -2.16 2.56 4.97; H14 -0.79 2.86 6.09; O15 -0.20 0.69 4.18; C16 3.51 -2.57 5.58; H17 4.12 -3.15 6.28; H18 3.11 -3.25 4.81; H19 4.14 -1.83 5.06; C20 2.37 -1.87 6.26; O21 1.70 -1.04 5.52; C22 2.12 -2.13 7.62; H23 2.77 -2.85 8.11; C24 1.16 -1.49 8.41; C25 1.04 -1.80 9.88; H26 1.27 -0.90 10.46; H27 0.00 -2.07 10.11; H28 1.71 -2.61 10.18; O29 0.34 -0.60 7.97; C30 -2.16 -3.76 5.85; H31 -1.65 -4.12 4.95; H32 -1.68 -4.25 6.72; H33 -3.21 -4.07 5.81; C34 -2.02 -2.27 5.97; O35 -0.83 -1.79 5.75; C36 -3.09 -1.45 6.33; H37 -4.08 -1.89 6.42; C38 -2.96 -0.08 6.57; C39 -4.13 0.82 6.86; H40 -3.91 1.46 7.72; H41 -4.31 1.48 5.99; H42 -5.04 0.24 7.04; O43 -1.80 0.52 6.52; Zn(l) 2.09 2.62 2.30; Zn(l) 1.02 5.27 2.30; Zn(l) -0.91 2.60 2.17; Zn(l) 0.07 -0.09 2.27"}}, "notes": ["Mo(acac)3* is bound differently on the clean face (Mo to 4 Mo; H to 1 Mo (×3); C to 2 Mo; O to 1 Mo (×5); C to 1 Mo (×5); C to 3 Mo (×2)), so the two faces' values are of unlike states.", "Mo(acac)3* is taken as it lands from the gas, with no full bond from its Mo to the slab. A form with one may be much lower, and may be the one in which it lands on another face.", "The two faces' tops are bound in unlike ways, so their difference includes a change of path.", "In RPBE the reactant lies above the free molecule at this structure, so barriers and rates from that state mean little there."], "run_times": ["a search for a fragment's layers with the learned potential PET-MAD (137 atoms): 2,254 s on 16 vCPUs (AMD EPYC).", "anneals by molecular dynamics, and relaxations with a learned potential, and not DFT (125 atoms): 164 s on one shared H100.", "relaxations with a learned potential, and not DFT (125 atoms): 1 s on one shared H100.", "rev-vdW-DF2 relaxation of a slab in our DFT code (125 atoms): 340 s on 16 vCPUs (Intel Xeon).", "rev-vdW-DF2 single point on a slab in our DFT code, with a search for lower electronic states, 2 runs (125 atoms): 224 to 815 s each on 16 vCPUs (AMD EPYC, Intel Xeon).", "a search for a fragment's poses with the learned potential PET-MAD (168 atoms): 2,084 s on 16 vCPUs (Intel Xeon).", "a search for a step's saddles with the learned potential PET-MAD (168 atoms): 1,993 s on 16 vCPUs (Intel Xeon).", "a run of our DFT code that needed more memory, 10 runs (125 to 168 atoms): 289 to 950 s each on 16 vCPUs (AMD EPYC, Intel Xeon).", "rev-vdW-DF2 search for a saddle and its ends in our DFT code, with the learned potential PET-MAD choosing the steps (168 atoms): 9,716 s on 32 vCPUs (AMD EPYC).", "rev-vdW-DF2 single point on a slab in our DFT code, with a search for lower electronic states (125 atoms): 457 s on 32 vCPUs (AMD EPYC).", "r²SCAN+rVV10 single point on a slab in our DFT code, with a search for lower electronic states, 2 runs (125 to 168 atoms): 836 to 1,298 s each on 16 vCPUs (AMD EPYC, Intel Xeon).", "optB88-vdW single point on a slab in our DFT code, with a search for lower electronic states, 2 runs (125 to 168 atoms): 257 to 271 s each on 16 vCPUs (Intel Xeon).", "RPBE single point on a slab in our DFT code, with a search for lower electronic states, 2 runs (125 to 168 atoms): 243 to 261 s each on 16 vCPUs (Intel Xeon).", "a run of our DFT code that needed more memory (168 atoms): 1,244 s on 32 vCPUs (AMD EPYC).", "rev-vdW-DF2 single point on a slab in our DFT code, with a search for lower electronic states (168 atoms): 747 s on 60 vCPUs (AMD EPYC).", "rev-vdW-DF2 force constants of an adsorbate by finite differences in our DFT code, 8 runs (168 atoms): 1,911 to 3,409 s each on 32 vCPUs (AMD EPYC)."]}